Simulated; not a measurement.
{"formula": "CuGa2AsSe2", "space_group": "I-4m2", "property": "point defect", "of": {"defect": "N on Se's site"}, "method": {"name": "HSE06 supercell at one k-point, with the atoms held where r²SCAN left them after a search in PBEsol, and corrected for its size", "program": "VASP 6.6.1, with our DFT code for the band gap and the permittivities, our DFT code for the step to the valence-band top, and pydefect 0.10.1 for the correction", "known_error": "Only two deep acceptors' levels were checked, which were 0.06 and 0.13 eV deeper than measured. Any check of this hybrid's levels against measurement, here or in the notes, used r²SCAN's step from the supercell's highest filled level to the valence-band top. None was repeated with the hybrid's own step, which is used here. That step is calculated in our DFT code, and is taken to be the same in VASP."}, "notes": ["Only the nearest neighbours are listed, so longer bonds may be left out.", "The remaining notes are on the crystal's structure and ground state.", "r²SCAN puts Cu's and Ag's filled d levels too high, so such a compound's gap is typically 0.6 to 1.1 eV too narrow, and can close."], "caution": "Some of these results are doubtful; see the notes after them.", "structure": {"cell": {"a": 3.963, "c": 16.921}, "sites": [["Cu", "2a", 0, 0, 0], ["Ga", "4e", 0, 0, 0.3337], ["As", "2c", 0, 0.5, 0.25], ["Se", "4f", 0, 0.5, 0.5803]], "relaxed_in": "r²SCAN", "starting_structure": "a calculated one, made by putting other elements into a structure from the Materials Project or the Crystallography Open Database and relaxing it with the learned potential PET-OMat"}, "values": {"host_band_gap_eV": 0.89, "stable_charges": [0, -1], "transition_levels": [{"charges": "0/-1", "above_valence_band_eV": null, "below_conduction_band_eV": null}]}, "ground_state": {"method": "r²SCAN", "program": "our DFT code", "energy_above_hull_meV_per_atom": 12, "magnetic_order": "none"}, "notes_on_the_results": {"notes": ["Charges from +1 to −1 were calculated, in a supercell of 54 atoms whose images lie 11.9 Å apart. There, at one mean-value k-point, away from Γ, VASP relaxed six defect structures with PBEsol, and then, with r²SCAN, the best at each charge that the defect held. A relaxation stops, often at its first step in the second functional, once it is predicted to gain under 4 meV more in the first or 8 meV in the second, and that gain is counted. One that runs out of steps may have up to 50 meV left. The size correction (after Kumagai and Oba) uses a static permittivity of 11.2 to 12.2 by axis, from our DFT code's perturbation theory with r²SCAN. That functional gives this crystal a direct gap of only 0.19 eV, so the permittivity is a rough one, from a coarse k-mesh that avoids the points of high symmetry.", "VASP then ran HSE06 on two of the defect's structures and on the perfect cell, with the atoms held. Those are the states that were stable in r²SCAN or might become so, and the hybrid hasn't tested any other charge. The valence-band top is the perfect cell's highest level, moved by HSE06's own step from its k-point to the true top, and the gap of 0.9 eV is HSE06's by our DFT code. The step from the perfect cell's highest filled level to the valence-band top is 0.19 eV, by two HSE06 runs in our DFT code on r²SCAN's structures: the perfect supercell at its one k-point, and the crystal's own cell on a k-mesh. Having only one k-point shifts that level, usually downwards through the exact exchange, and counting the step from it cancels that error.", "A carrier is widely spread in the hybrid. In so small a cell its exchange with itself and the size correction then make its level too deep, so that isn't settled. In our tests such acceptors came out 0.15 to 0.35 eV deeper than measured.", "As the Fermi level rises through the gap, the defect's charge goes from 0 to −1. (0/−1) isn't settled, and came out 0.10 eV above the valence-band top and 0.78 eV below the conduction-band bottom. No positive state was found to be stable in the gap.", "Counting from the valence-band top, the study from r²SCAN's energies, in the same gap, has (0/−1) shallow, about 0.051 eV from the valence-band top by a hydrogen-like model.", "At a charge of −1, it has 2 Ga at 1.94 Å and 2 Cu at 1.97 Å, where Se had 2 Cu at 2.40 Å and 2 Ga at 2.46 Å. At a charge of 0, with one unpaired electron and 47% of the atoms' spin on two Cu and one N, it has 2 Ga at 1.96 Å and 2 Cu at 1.97 Å, where Se had 2 Cu at 2.40 Å and 2 Ga at 2.46 Å.", "At a charge of 0 a carrier has a wide orbital, which in so small a cell gains up to 0.11 eV too much by exchange with itself, so it may be bound that much less."]}, "run_times": {"this_property": ["Our DFT code, r²SCAN single point (6 atoms, 64 k-points): 6 s on 4 vCPUs (AMD EPYC).", "Our DFT code, HSE06 single point with band energies, 2 runs (6 atoms, 147 k-points): 45 s (bands at 1 k-point) and 72 s (bands at 3 k-points) on 16 vCPUs (AMD EPYC).", "Our DFT code, HSE06 single point (6 atoms, 147 k-points): 40 s on 16 vCPUs (AMD EPYC).", "Our DFT code, r²SCAN single point with band energies (6 atoms, 144 k-points, bands at 4 k-points): 8 s on 4 vCPUs (AMD EPYC).", "Our DFT code, r²SCAN DFPT permittivity and Born charges with their ground state (6 atoms, 64 k-points): 4.4 min on 4 vCPUs (AMD EPYC).", "Our DFT code, r²SCAN DFPT Γ-point phonons with their ground state (6 atoms, 64 k-points): 14 min on 4 vCPUs (AMD EPYC).", "pydefect, finite-size charge corrections, 6 runs: 2 to 3 s each on 4 vCPUs, summing to 13 s.", "Our DFT code, HSE06 single point of the perfect supercell for the step to the valence-band top (54 atoms, 1 k-point): 40 s on 16 vCPUs (Intel Xeon).", "Our DFT code, HSE06 single point with band edges for the step to the valence-band top (6 atoms, 147 k-points): 9 s on 16 vCPUs (Intel Xeon).", "Its runs, timed or not, include those on the perfect crystal, and the semilocal search for the defect's structures."]}}